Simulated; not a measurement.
{"series": "Conductors on both sides of 4 atomic planes of Ti(0001)", "what_changes": "the conductor, and with it the match of the lattices", "about": "These values are gathered from the members' own records, and the series may have further members that aren't given here. A pair of members is compared in the methods that have both. The methods disagree on it if two put it in opposite orders, each by more than any stated margin, and it's otherwise too close to tell if one is within that margin. Signs are counted likewise. A percentage is null where the mean size is within the margin. Agreement between methods doesn't show that they're right.", "quantities": [{"quantity": "the specific resistance at 300 K, in fΩ m²", "methods_and_checks": [{"for": ["Cu(111)", "Al-terminated CuAl2(110)", "Al3Sc(111)", "C54 TiSi2(001)", "Ir(111)", "Mo(110)", "MoSi2(110)", "NiSi(010)", "Rh(111)", "Ru(0001)", "RuAl(110)", "Si-terminated CoSi2(111)", "W(110)"], "about": "Landauer transmission at zero bias between perfect leads, by plane-wave DFT, with every method on one structure. The value is 1/G − (1/G₁ + 1/G₂)/2, where G₁ and G₂ are the ballistic conductances of the two leads alone. This method missed its lab check. On sharp joins of 27 pairs of elemental metals, the main method differed from the resistances measured in cold, mostly sputtered multilayers by a factor of 1.8 on average, with 16 too high, and several off by over threefold. A magnet counted by a quarter of the sum of its two spins' resistances. Without the 4 pairs that mix most in those samples the mean factor was 1.6. Where two pairs' measurements differ by over 75%, it ordered them rightly 83% of the time. Through a layer of h-BN it was many orders of magnitude under the one measurement, whose transferred sheet may not have been in clean contact. We found no usable measurement for a conducting liner, a residue or a compound's join."}, {"for": ["Co(0001)"], "about": "Landauer transmission at zero bias between perfect leads, by plane-wave DFT, with every method on one structure. The value is 1/G − (1/G₁ + 1/G₂)/2, where G₁ and G₂ are the ballistic conductances of the two leads alone. In a magnet each spin's resistance is found alone, and the two are combined in parallel. This method missed its lab check. On sharp joins of 27 pairs of elemental metals, the main method differed from the resistances measured in cold, mostly sputtered multilayers by a factor of 1.8 on average, with 16 too high, and several off by over threefold. A magnet counted by a quarter of the sum of its two spins' resistances. Without the 4 pairs that mix most in those samples the mean factor was 1.6. Where two pairs' measurements differ by over 75%, it ordered them rightly 83% of the time. Through a layer of h-BN it was many orders of magnitude under the one measurement, whose transferred sheet may not have been in clean contact. We found no usable measurement for a conducting liner, a residue or a compound's join."}], "members": [{"member": "Cu(111)", "note": "4:3:4 cells of Cu:Ti:Cu, with their closest rows 30° apart and strains of up to 0.4%. Other forms, in r²SCAN: 4.85 (0.01 J/m² higher).", "r²SCAN": 4.98, "PBEsol": 4.11, "LAK": 5.56}, {"member": "Al-terminated CuAl2(110)", "note": "1:3:1 cells of CuAl2:Ti:CuAl2, with their closest rows 0° apart and strains of up to 3.7%. The given form has 3 atoms added to each lead's perfect face. That takes diffusion, so a real interface needn't reach it. In r²SCAN, PBEsol and LAK: a crystal's potential in the slab strays from its bulk's by over 0.15 eV somewhere, so the slab may be too short. Other forms, in r²SCAN: 5.71 (0.03 J/m² higher).", "r²SCAN": 4.47, "PBEsol": 4.26, "LAK": 5.07}, {"member": "Al3Sc(111)", "note": "1:4:1 cells of Al3Sc:Ti:Al3Sc, with their closest rows 0° apart and strains of up to 1.0%. Other forms, in r²SCAN: 6.83 (0.03 J/m² higher).", "r²SCAN": 6.5, "PBEsol": 4.98, "LAK": 7.56}, {"member": "C54 TiSi2(001)", "note": "7:19:7 cells of TiSi2:Ti:TiSi2, with their closest rows 11° apart and strains of up to 1.2%. r²SCAN's resistance is with spin, and with moments of up to 0.6 μB at or near the film. Without spin the same structure has 3.75 fΩ m² (12% less). PBEsol and LDA lost those moments, which may be an artefact of r²SCAN, so the value without spin is the one to compare across methods. In PBEsol and LDA: some or all of the moments that the run started with faded. The largest moment between the leads is 0.6 μB in r²SCAN, 0.0 μB in PBEsol and 0.0 μB in LDA. Other forms, in r²SCAN: 4.44 (0.01 J/m² higher).", "r²SCAN": 4.25, "PBEsol": 3.65, "LDA": 3.63}, {"member": "Co(0001)"}, {"member": "Ir(111)", "note": "16:13:16 cells of Ir:Ti:Ir, with their closest rows 14° apart and strains of up to 1.8%.", "r²SCAN": 2.48, "PBEsol": 2.22, "LAK": 2.78, "PBEsol+SOC": 2.28}, {"member": "Mo(110)", "note": "15:14:15 cells of Mo:Ti:Mo, with their closest rows 0° apart and strains of up to 0.9%.", "r²SCAN": 2.58, "PBEsol": 2.24, "LAK": 2.96}, {"member": "MoSi2(110)", "note": "3:7:3 cells of MoSi2:Ti:MoSi2, with their closest rows 19° apart and strains of up to 0.6%. In r²SCAN, PBEsol and LAK: a crystal has few channels. ", "r²SCAN": 23.5, "PBEsol": 20.9, "LAK": 27.6}, {"member": "NiSi(010)", "note": "1:4:1 cells of NiSi:Ti:NiSi, with their closest rows 13° apart and strains of up to 3.4%. The Ti is partly rebuilt, with its atoms 0.9 Å from its crystal's sites on average, and up to 1.2 Å. r²SCAN's resistance is with spin, and with moments of up to 0.8 μB at or near the film. Without spin the same structure has 4.08 fΩ m² (26% less). PBEsol and LDA lost those moments, which may be an artefact of r²SCAN, so the value without spin is the one to compare across methods. In PBEsol and LDA: some or all of the moments that the run started with faded. The largest moment between the leads is 0.8 μB in r²SCAN, 0.0 μB in PBEsol and 0.0 μB in LDA.", "r²SCAN": 5.54, "PBEsol": 3.32, "LDA": 3.19}, {"member": "Rh(111)", "note": "16:13:16 cells of Rh:Ti:Rh, with their closest rows 14° apart and strains of up to 1.0%.", "r²SCAN": 2.45, "PBEsol": 2.12, "LAK": 2.81}, {"member": "Ru(0001)", "note": "16:13:16 cells of Ru:Ti:Ru, with their closest rows 14° apart and strains of up to 1.5%. Other forms, in r²SCAN: 1.69 (0.00 J/m² higher).", "r²SCAN": 1.73, "PBEsol": 1.56, "LAK": 1.9}, {"member": "RuAl(110)", "note": "6:10:6 cells of RuAl:Ti:RuAl, with their closest rows 19° apart and strains of up to 1.1%.", "r²SCAN": 3.71, "PBEsol": 3.25, "LAK": 4.25}, {"member": "Si-terminated CoSi2(111)", "note": "7:12:7 cells of CoSi2:Ti:CoSi2, with their closest rows 11° apart and strains of up to 1.5%. The Ti is partly rebuilt, with its atoms 0.5 Å from its crystal's sites on average, and up to 1.2 Å. r²SCAN's resistance is with spin, and with moments of up to 1.0 μB at or near the film. Without spin the same structure has 3.84 fΩ m² (18% less). PBEsol and LDA lost those moments, which may be an artefact of r²SCAN, so the value without spin is the one to compare across methods. In PBEsol and LDA: some or all of the moments that the run started with faded. The largest moment between the leads is 1.0 μB in r²SCAN, 0.0 μB in PBEsol and 0.0 μB in LDA. Other forms, in r²SCAN: 4.83 (0.04 J/m² higher).", "r²SCAN": 4.67, "PBEsol": 3.44, "LDA": 3.33}, {"member": "W(110)", "note": "15:14:15 cells of W:Ti:W, with their closest rows 0° apart and strains of up to 1.3%.", "r²SCAN": 3.5, "PBEsol": 2.99, "LAK": 4.2, "PBEsol+SOC": 3.65}]}, {"quantity": "the work of adhesion (the least, where several interfaces were parted), in J/m²", "methods_and_checks": ["Plane-wave DFT, at 0 K, with the other methods as single points. Works of adhesion missed our lab check, on 12 similar pairs, nearly all with Cu. Clean cells at 0 K differed from the measurements, most of which were made hot, by 99% of their size on average (10 too high)."], "members": [{"member": "Cu(111)", "note": "4:3:4 cells of Cu:Ti:Cu, with their closest rows 30° apart and strains of up to 0.4%.", "r²SCAN": 3.36, "PBEsol": 3.64, "RPBE": 2.73}, {"member": "Al-terminated CuAl2(110)", "note": "1:3:1 cells of CuAl2:Ti:CuAl2, with their closest rows 0° apart and strains of up to 3.7%. The given form has 3 atoms added to each lead's perfect face. That takes diffusion, so a real interface needn't reach it. ", "r²SCAN": 3.59, "PBEsol": 3.74, "RPBE": 3.03}, {"member": "Al3Sc(111)", "note": "1:4:1 cells of Al3Sc:Ti:Al3Sc, with their closest rows 0° apart and strains of up to 1.0%.", "r²SCAN": 3.34, "PBEsol": 3.56, "RPBE": 2.94}, {"member": "C54 TiSi2(001)", "note": "7:19:7 cells of TiSi2:Ti:TiSi2, with their closest rows 11° apart and strains of up to 1.2%.", "r²SCAN": 3.73, "PBEsol": 3.99, "RPBE": 3.26}, {"member": "Co(0001)"}, {"member": "Ir(111)", "note": "16:13:16 cells of Ir:Ti:Ir, with their closest rows 14° apart and strains of up to 1.8%.", "r²SCAN": 5.61, "PBEsol": 5.81, "RPBE": 4.84}, {"member": "Mo(110)", "note": "15:14:15 cells of Mo:Ti:Mo, with their closest rows 0° apart and strains of up to 0.9%.", "r²SCAN": 4.77, "PBEsol": 5.12, "RPBE": 4.25}, {"member": "MoSi2(110)", "note": "3:7:3 cells of MoSi2:Ti:MoSi2, with their closest rows 19° apart and strains of up to 0.6%.", "r²SCAN": 4.0, "PBEsol": 4.32, "RPBE": 3.55}, {"member": "NiSi(010)", "note": "1:4:1 cells of NiSi:Ti:NiSi, with their closest rows 13° apart and strains of up to 3.4%. The Ti is partly rebuilt, with its atoms 0.9 Å from its crystal's sites on average, and up to 1.2 Å.", "r²SCAN": 4.53, "PBEsol": 4.71, "RPBE": 3.87}, {"member": "Rh(111)", "note": "16:13:16 cells of Rh:Ti:Rh, with their closest rows 14° apart and strains of up to 1.0%.", "r²SCAN": 5.43, "PBEsol": 5.7, "RPBE": 4.68}, {"member": "Ru(0001)", "note": "16:13:16 cells of Ru:Ti:Ru, with their closest rows 14° apart and strains of up to 1.5%.", "r²SCAN": 5.01, "PBEsol": 5.3, "RPBE": 4.34}, {"member": "RuAl(110)", "note": "6:10:6 cells of RuAl:Ti:RuAl, with their closest rows 19° apart and strains of up to 1.1%.", "r²SCAN": 4.53, "PBEsol": 4.77, "RPBE": 3.94}, {"member": "Si-terminated CoSi2(111)", "note": "7:12:7 cells of CoSi2:Ti:CoSi2, with their closest rows 11° apart and strains of up to 1.5%. The Ti is partly rebuilt, with its atoms 0.5 Å from its crystal's sites on average, and up to 1.2 Å.", "r²SCAN": 3.95, "PBEsol": 4.13, "RPBE": 3.35}, {"member": "W(110)", "note": "15:14:15 cells of W:Ti:W, with their closest rows 0° apart and strains of up to 1.3%.", "r²SCAN": 5.08, "PBEsol": 5.38, "RPBE": 4.53}]}]}